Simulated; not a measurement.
{"formula": "SrPdZnGa", "space_group": "R3m", "property": "optical response and colour of a metal", "method": {"name": "r²SCAN", "program": "dft", "known_error": "In our tests on 21 metals, its reflectance near 633 nm missed the measured one by 4 percentage points in the median, but by 19 to 28 in copper, TiN and AuAl₂, and in an earlier test by 38 in VN."}, "notes": ["The spectrum is that of independent particles, without local fields or spin–orbit coupling. The free electrons' damping isn't calculated, but taken as 0.1 eV. The transitions between bands are smeared by 0.1 eV, and their lifetimes, which would smooth peaks and dips, are left out.", "A reflectance is a flat surface's at normal incidence, and the colour is that of its mirror reflection in daylight. They and ε are means over polarisations. The film is free-standing and has that mean ε, and the sunlight is AM1.5G. The sphere is far smaller than the wavelength, and a value for a range is a mean over photon energy. The dip is the lowest clear local minimum from 390 to 750 nm, and its place is only rough.", "The lowest plasmon is taken as the first energy at which ε₁ rises through zero with an ε₂ under 2, or under 5 if that zero is sharp. The strongest peak of energy loss can lie far higher."], "values": {"unscreened_plasma_energy_of_free_electrons_eV": 4.74, "least_unscreened_plasma_energy_over_polarisations_eV": 1.99, "polarisation_of_plasmon_and_onset": "across c", "lowest_plasmon_eV": 3.22, "interband_onset_eV": null, "width_of_clear_window_above_plasmon_eV": 0.0, "reflectance_percent": {"450 nm": 54, "550 nm": 59, "633 nm": 68, "650 nm": 69}, "permittivity_at_633_nm": {"ε1": -8.9, "ε2": 8.0}, "dip_in_reflectance": {"wavelength_nm": 510, "reflectance_percent": 51}, "interband_ε2": {"0.5 eV": 29, "0.75 eV": 34, "1 eV": 48, "1.25 eV": 22, "1.5 eV": 14, "2 eV": 7.4, "3 eV": 3.5, "5 eV": 4.7}, "plasmonic_quality_−ε1/ε2_at_633_nm": 1.1, "colour_CIELAB": {"L*": 81, "a*": 6, "b*": 7, "C*": 9}, "sunlight_absorbed_by_an_opaque_piece_percent": 36, "daylight_through_a_10_nm_film_percent": 48, "width_of_hyperbolic_range_eV": 0.12, "absorption_of_a_small_sphere_in_water_um2_per_um3": {"400 to 700 nm": 39, "700 to 1350 nm": 4.6}, "mean_interband_ε2_from_800_to_2500_nm": 31}, "structure": {"cell": {"a": 4.385, "c": 16.42}, "sites": [["Sr", "3a", 0, 0, 0], ["Pd", "3a", 0, 0, 0.1906], ["Zn", "3a", 0, 0, 0.5205], ["Ga", "3a", 0, 0, 0.8046]], "relaxed_in": "r²SCAN", "starting_structure": "a calculated one from the Alexandria database"}, "ground_state": {"method": "r²SCAN", "program": "dft", "energy_above_hull_meV_per_atom": 51, "magnetic_order": "none"}, "notes_on_the_results": {"notes": ["The free electrons' plasma energy is 4.74 eV (5.6 across c and 2.0 along c). The plasmon is given for light polarised across c, where the crystal conducts best. With the transitions between bands, the lowest plasmon lies at 3.22 eV, where that polarisation's ε₁ rises through zero and ε₂, with the free electrons' part, is 2.8. With such a loss a zero counts only if its width is under a fifth of its energy, and this one's width is 0.50 eV. By axis, the lowest plasmons are: 3.22 eV across c and none under 8 eV (a zero at 0.33 eV is too damped) along c.", "Up to 8 eV, the mean ε₂ of the transitions between bands has local peaks of 61 at 0.9 eV and 8.7 at 3.9 eV. For light polarised across c, the ε₂ of the transitions between bands is already over 1 at 0.3 eV, the lowest energy that is looked at, so no onset is given. It is over 1 at the plasmon, so no clear window, in which it would stay under 1, opens there.", "At 633 nm, by axis, ε is −13 + 6.7i across c and −1.5 + 11i along c. Depending on the polarisation, it reflects 79% across c and 47% along c, a contrast of 32 points.", "Between 0.5 and 5 eV, a small sphere of it in water absorbs with its most prominent peak at 2.89 eV, where its cross-section for each volume is 79 μm² per μm³ and ε is −3.3 + 3.0i for the polarisation that absorbs most. The sphere's plasmon needs ε₁ near −3.5 and a small ε₂.", "From 0.53 eV to 0.65 eV the crystal is hyperbolic: ε₁ is negative for one polarisation and positive for another, and in both larger in size than ε₂. The loss matters least at 0.61 eV, where ε is −54 + 43i across c and 21 + 17i along c. Its lower end is set by the positive ε₁, and just beyond it ε is 16 + 16i along c. Its upper end is set by the negative ε₁, and just beyond it ε is −38 + 39i across c."]}, "run_times": {"this_property": ["r²SCAN single point with independent-particle optics (4 atoms, 700 k-points, 175-point k-mesh for the optics, 64 bands, k·p interpolation between the k-points): 33 s on 4 vCPUs (AMD EPYC)."]}}